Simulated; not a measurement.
{"formula": "C9H12N2O2S", "space_group": "P2_1", "property": "spin–orbit splittings at the band edges", "method": {"name": "r²SCAN with spin–orbit coupling", "program": "dft", "known_error": "In our tests on 11 semiconductors with no atom heavier than tellurium, r²SCAN's split-off energies were typically 5% under the measured ones (in Carrier and Wei, arXiv:cond-mat/0403409), while its gaps are usually too narrow, and its spin splittings have had only one test against measurement (Sakano et al., arXiv:1205.3005)."}, "notes": ["The bands, and so the gap, were made self-consistent with spin–orbit coupling, with no atom moved.", "Coordinates of k are in the reciprocal axes of the conventional cell.", "The remaining notes are on the crystal's structure and ground state.", "In a crystal of molecules, the gap in r²SCAN+rVV10 was typically 35 to 45% narrower than by G₀W₀ in our tests."], "values": {"r²SCAN_gap_without_the_coupling_eV": 4.41, "r²SCAN_gap_with_the_coupling_eV": 4.41, "valence_top_at": "near k = (0.5, 0, −0.33)", "conduction_bottom_at": "Γ", "valence_spin_splitting_meV": 0, "conduction_spin_splitting_meV": 0, "conduction_spin_splitting_coefficient_α_eV_Å": "under 0.05"}, "structure": {"cell": {"a": 5.195, "b": 9.31, "c": 9.935, "beta": 100.26}, "sites": [["C", "2a", 0.0198, 0.0066, 0.0431], ["C", "2a", 0.0526, 0.0569, 0.1764], ["C", "2a", 0.1205, 0.6591, 0.7893], ["C", "2a", 0.1813, 0.5586, 0.0572], ["C", "2a", 0.2071, 0.5, 0.2], ["C", "2a", 0.3206, 0.7111, 0.8887], ["C", "2a", 0.3516, 0.6636, 0.0241], ["C", "2a", 0.4372, 0.226, 0.8683], ["C", "2a", 0.4707, 0.1849, 0.7242], ["H", "2a", 0.0952, 0.7004, 0.6857], ["H", "2a", 0.0562, 0.5465, 0.2524], ["H", "2a", 0.1508, 0.9258, 0.0149], ["H", "2a", 0.2111, 0.017, 0.2531], ["H", "2a", 0.1763, 0.3842, 0.1963], ["H", "2a", 0.1837, 0.4915, 0.516], ["H", "2a", 0.2461, 0.1899, 0.8868], ["H", "2a", 0.2933, 0.2068, 0.6506], ["H", "2a", 0.369, 0.7465, 0.3069], ["H", "2a", 0.4525, 0.7922, 0.8619], ["H", "2a", 0.4352, 0.3433, 0.8764], ["H", "2a", 0.4275, 0.6144, 0.5658], ["O", "2a", 0.1878, 0.9777, 0.523], ["O", "2a", 0.4532, 0.3022, 0.3996], ["N", "2a", 0.3798, 0.5108, 0.5379], ["N", "2a", 0.4694, 0.5303, 0.2772], ["S", "2a", 0.4592, 0.9479, 0.5742]], "relaxed_in": "r²SCAN+rVV10", "starting_structure": "a measured one from the Crystallography Open Database"}, "ground_state": {"method": "r²SCAN+rVV10", "program": "dft", "energy_above_hull_meV_per_atom": 195, "magnetic_order": "none"}, "notes_on_the_results": {"notes": ["Without the coupling, neither edge is a threefold level that lies clear of the other bands, so no split-off energy is given.", "Spins at the valence edge: the band's two branches lie within 1 meV of each other. The edge lies 0.107 Å⁻¹ from the zone-boundary point k = (0.5, 0, −0.5), where time reversal makes them meet, and 3.2 meV higher than the band there. That is more than the splitting, so the edge has been moved by something else, and no linear coefficient describes it.", "Spins at the conduction edge: the band's two branches lie within 1 meV of each other. Near Γ they have no splitting that is linear in k, or one with a coefficient under 0.05 eV Å.", "The remaining notes are on the crystal's structure and ground state.", "Its volume ends 6% smaller than in the measured structure from which it began. The calculation leaves out thermal and zero-point expansion."]}, "run_times": {"this_property": ["r²SCAN single point, 2 runs (52 atoms): 9 s (20 k-points) and 29 s (72 k-points) on 16 vCPUs (Intel Xeon).", "r²SCAN single point with band energies, 3 runs (52 atoms, 20 k-points): from 18 s (bands at 25 k-points) to 42 s (bands at 81 k-points) on 16 vCPUs (Intel Xeon), summing to 90 s.", "r²SCAN+SOC single point with band energies (52 atoms, 20 k-points, with a search for the band edges over many further k-points): 3.8 min on 16 vCPUs (Intel Xeon).", "Together these used 94 vCPU-minutes."]}}